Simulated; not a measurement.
{"formula": "P3N5", "space_group": "C2/c", "property": "effective masses", "method": {"name": "r²SCAN without spin–orbit coupling or phonons, as the bare bands' conductivity masses, averaged over each edge's carriers at 300 K", "program": "The DFT code and BoltzTraP2 26.3.1", "known_error": "In our tests against HSE06 with spin–orbit coupling, r²SCAN's mean masses were 8% off for the electrons of 12 semiconductors and 13% off for the holes of nine, which were mostly too light."}, "notes": ["A carrier's mass is the harmonic mean over directions.", "The distance to the next band is the least at one k-point, among the states within 0.1 eV of the edge.", "Coordinates of k are in the reciprocal axes of the conventional cell.", "The remaining notes are on the crystal's structure and ground state.", "A measured crystal that otherwise matches it is reported with a distortion to a lower symmetry, which the calculated one lacks.", "The gap in r²SCAN is typically 20 to 30% too narrow, by our tests."], "values": {"electron_mass_mₑ": 0.96, "electron_masses_by_direction_mₑ": {"at 2° from a": 0.51, "along b": 0.97, "at 2° from the normal to the ab plane": 7.8}, "electron_density_of_states_mass_mₑ": 2.4, "effective_density_of_conduction_states_at_300_K_per_cm3": 9.5e+19, "conduction_bottom_at": "zone-boundary point k = (0.5, 0.5, 0)", "distance_to_the_next_conduction_band_eV": 0.97, "hole_mass_mₑ": 1.0, "hole_masses_by_direction_mₑ": {"at 16° from a": 0.73, "along b": 1.1, "at 16° from the normal to the ab plane": 1.7}, "hole_density_of_states_mass_mₑ": 1.1, "effective_density_of_valence_states_at_300_K_per_cm3": 2.7e+19, "valence_top_at": "Γ", "distance_to_the_next_valence_band_eV": 0.33}, "structure": {"cell": {"a": 8.132, "b": 5.863, "c": 9.182, "beta": 115.73}, "sites": [["P", "4e", 0, 0.4825, 0.25], ["P", "8f", 0.134, 0.204, 0.0551], ["N", "4a", 0, 0, 0], ["N", "8f", 0.1315, 0.3612, 0.1914], ["N", "8f", 0.1448, 0.3554, 0.9001]], "relaxed_in": "r²SCAN", "starting_structure": "a calculated one from the Materials Project"}, "ground_state": {"method": "r²SCAN", "program": "dft", "energy_above_hull_meV_per_atom": 0, "magnetic_order": "none"}, "run_times": {"this_property": ["r²SCAN single point with band energies, 5 runs (16 atoms, 50 k-points): from 7 s (bands at 84 k-points) to 12 s (bands at 320 k-points) on 16 vCPUs (AMD EPYC), summing to 47 s.", "BoltzTraP2, band interpolation and Boltzmann transport (16 atoms, 3 bands, 605 irreducible k-points): 7 s on 4 vCPUs (AMD EPYC).", "Together these used 13 vCPU-minutes."]}}